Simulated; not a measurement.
{"formula": "LaCo3Cr4O12", "space_group": "Im-3", "property": "effective masses", "method": {"name": "r²SCAN+U without spin–orbit coupling or phonons, as the bare bands' conductivity masses, averaged over each edge's carriers at 300 K", "program": "The DFT code and BoltzTraP2 26.3.1"}, "notes": ["The distance to the next band is the least at one k-point, among the states within 0.1 eV of the edge.", "The moments are held in their order, which a real crystal may have lost at 300 K. Another order, even of nearly the same energy, can halve or double a heavy mass.", "These masses can depend strongly on the U, and with the same U two codes differed by a quarter in one of our tests. Real carriers in such a crystal may hop as small polarons, which are left out.", "The remaining notes are on the crystal's structure and ground state.", "In our tests on oxides, the gap in r²SCAN with a U missed measured ones by 0.5 eV on average, and was about as often too wide as too narrow.", "r²SCAN+U can choose the wrong magnetic order, or give one to a crystal that really has none."], "caution": "Some of these results are doubtful; see the notes after them.", "structure": {"cell": {"a": 7.349}, "sites": [["La", "2a", 0, 0, 0], ["Co", "6b", 0, 0.5, 0.5], ["Cr", "8c", 0.25, 0.25, 0.25], ["O", "24g", 0, 0.1746, 0.312]], "relaxed_in": "r²SCAN+U (U = 2.3 eV on Co and 1 eV on Cr)", "starting_structure": "a calculated one from the Alexandria database"}, "values": {"electron_mass_mₑ": 41, "electron_density_of_states_mass_mₑ": 24, "effective_density_of_conduction_states_at_300_K_per_cm3": 3e+21, "distance_to_the_next_conduction_band_of_its_spin_eV": 0.0, "hole_mass_mₑ": 3.0, "hole_density_of_states_mass_mₑ": 5.9, "effective_density_of_valence_states_at_300_K_per_cm3": 3.6e+20, "distance_to_the_next_valence_band_of_its_spin_eV": 0.0}, "ground_state": {"method": "r²SCAN+U", "program": "dft", "energy_above_hull_meV_per_atom": 62, "magnetic_order": "antiferromagnetic"}, "notes_on_the_results": {"notes": ["Three bands of one spin meet at the valence top.", "The gap of these bands, 1.02 eV, is well under HSE06's, 2.29, but HSE06 can overstate the gaps of such compounds, so either may be the nearer.", "The magnetic cell is twice as large as the crystal's primitive cell. That folds the bands, so the next band can be the same one, brought from another wavevector."], "on_the_method": {"known_error": "We have no test on magnets or on bands as narrow as its electrons', whose masses depend strongly on the functional and the U, and whose real carriers often hop as small polarons."}}, "run_times": {"this_property": ["r²SCAN+U single point with band energies, 7 runs (40 atoms, 108 k-points, spin-polarised): from 33 s (bands at 15 k-points) to 3.6 min (bands at 160 k-points) on 16 vCPUs (AMD EPYC), summing to 16 min.", "BoltzTraP2, band interpolation and Boltzmann transport (40 atoms, 22 bands, 111 irreducible k-points): 6 s on 4 vCPUs (Intel Xeon).", "Together these used 4.1 vCPU-hours."]}}